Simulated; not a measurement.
{"formula": "SnSe2", "space_group": "P6_3mc", "property": "orbital make-up of the electronic states", "method": {"name": "r²SCAN+rVV10, with Löwdin's projections of the states", "program": "our DFT code", "known_error": "In our tests on 61 crystals, our DFT code and VASP agreed within 0.05 eV on a centre and 1 point on a share nine times in ten, but another choice of orbitals often changes a share by 10 to 60% of itself, and typically moves a centre by 0.1 eV, or by 0.3 for an early metal's d and 0.7 for a metal's p."}, "notes": ["Our DFT code projects the states on free atoms' orbitals, made orthogonal by Löwdin's method, and our own script averages over energy, so counts and shares are approximate.", "A shell's centre is the mean energy of the middle 80% of its filled states, over all its element's atoms, and its marks are the means around their 10% and 90% points. Its count includes its share of the bonds, so a formally empty shell has one too.", "Energies are from the valence-band top, and states are counted down to −17 eV. A shell may have gaps between its marks, so its centre is a mean and needn't be a level. Weight in a distant band can pull a mark far out, and the centre too.", "The shares of the highest filled and the lowest empty state are means over any states that are degenerate with them. Those within 0.3 eV can differ, since a flatter band nearby can outweigh that state.", "The rest of the states lies in shells that aren't named, such as most elements' outer s, or in no orbital, as between the atoms.", "These states are calculated without spin–orbit coupling, which would split Se 4p and Sn 5p."], "caution": "The crystal's structure or ground state is in some doubt; see the notes after the results.", "values": {"filled_shells": {"Sn 5s": {"electrons_per_atom": 1.3, "centre_eV": -7.38, "lower_mark_eV": -13.2, "upper_mark_eV": -5.3}, "Sn 5p": {"electrons_per_atom": 2.1, "centre_eV": null, "lower_mark_eV": null, "upper_mark_eV": -1.6}, "Se 4p": {"electrons_per_atom": 4.4, "centre_eV": -1.96, "lower_mark_eV": -5.3, "upper_mark_eV": -0.3}}, "shares_within_0.3_eV_of_the_valence_band_top_percent": {"Se 4p": 97, "Sn 5p": 1, "the rest": 2}, "shares_within_0.3_eV_of_the_conduction_band_bottom_percent": {"Se 4p": 57, "Sn 5s": 35, "Sn 5p": 2, "the rest": 7}, "shares_of_the_highest_filled_state_percent": {"Se 4p": 97, "Sn 5p": 1, "the rest": 2}, "shares_of_the_lowest_empty_state_percent": {"Se 4p": 55, "Sn 5s": 36, "Sn 5p": 2, "the rest": 7}}, "structure": {"cell": {"a": 3.825, "c": 12.457}, "sites": [["Sn", "2b", "1/3", "2/3", 0], ["Se", "2a", 0, 0, 0.1267], ["Se", "2b", "1/3", "2/3", 0.3735]], "relaxed_in": "r²SCAN+rVV10", "starting_structure": "a calculated one from the Alexandria database"}, "ground_state": {"method": "r²SCAN+rVV10", "program": "our DFT code", "energy_above_hull_meV_per_atom": 0, "magnetic_order": "none"}, "notes_on_the_results": {"notes": ["Part of Sn 5p lies far down, among the s bands, which pull its lower mark down to −12.8 eV, and can pull its centre too, which comes out at −5.00 eV, so neither is given as a value.", "The remaining notes are on the crystal's structure and ground state.", "At its size, the gap in r²SCAN+rVV10 is typically 20 to 40% too narrow, by our tests, and can be under half the real one."]}, "run_times": {"this_property": ["Our DFT code, r²SCAN+rVV10 single point with density of states (6 atoms, 243 k-points, 1,445-point k-mesh for the density of states): 8 s on 16 vCPUs (AMD EPYC)."]}}